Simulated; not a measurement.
{"material": "FeAl on Ga₂AsP(110)", "family": "semiconductors under one contact", "design": {"semiconductor": "Ga2AsP", "face": "(110)", "contact": "FeAl"}, "method": "Our DFT code. The contact is strained by up to 7% to fit the semiconductor's face, in up to eight orientations. For each, the learned potential PET-MAD searches where the two crystals end and how their outer atoms lie. Cells are ranked by its interface energy plus its energy for straining 1 nm of the contact. The lowest four, of those within 0.4 J/m² of the lowest, are relaxed in r²SCAN with PAW at 480 eV. Each alternates semiconductor and contact, with no vacuum and two interfaces, which are searched separately. Unless the face is polar, its barrier is the mean of the two. The electrostatic potential in the semiconductor's middle places the bulk's HSE06 band edges against r²SCAN's Fermi level, and the result is the mean over the cells. A cell's k-mesh is shifted to leave out the zone's centre and its other high-symmetry points, so that r²SCAN's narrow gap holds the Fermi level back less. VASP supplied the edges' small steps from the k-mesh to the true extrema, and the valence edge's rise by spin–orbit coupling.", "check_against_measurements": {"summary": "The calculated electron barriers were compared with 84 published values, for cleanly laid metals and a few silicides on 16 semiconductors, and their difference between two semiconductors under one contact was 0.42 eV off (root mean square), or 0.38 eV without two partly finished cases. Diamond, SiC, GaN and ZnO were then set aside, as their barriers had been 0.6 to 1.2 eV off in separate checks of changing the contact, and on the other eleven it was 0.30 eV off, against 0.58 eV for predicting none, with barriers that were 0.16 eV too low on average, and nearly 0.4 eV on ZnS, ZnTe and CdTe. The difference between two contacts on one III–V crystal was worse than predicting none, and so was that between two nitrides or other such compounds on Si or Ge. On Ge, counting a later comparison, six of the seven contacts that were calculated under 0.35 eV measure 0.49 to 0.60. The ordered alloys, InAs, GaSb, AlSb, AlP, BP, BAs, BeTe, CdSe, the polar faces of CdS, compound contacts on any of these but Si and Ge, hole barriers, interface energies and the effect of changing the face are unchecked.", "properties": {"electron barrier": {"bar": "missed, with an error in a change of 0.42 eV, against a bar of 0.40 and 1.50 for predicting no change, once two partly finished cases are counted", "least_change_taken_as_resolved": "0.45 eV"}}, "failed": {"a barrier's change between two contacts on one III–V crystal": "an error in a change of 0.22 eV, against a bar of 0.40 and 0.17 for predicting no change", "a barrier's change between two nitrides or other such compounds on Si or Ge": "an error in a change of 0.36 eV, against a bar of 0.40 and 0.26 for predicting no change"}}, "no_result": "2 of its 2 cells gave no result, as their electrons didn't reach self-consistency, their distances or energies were impossible, or their runs were lost.", "run_times": ["structure search with the learned potential PET-MAD, 3 runs (118 to 173 atoms): 530 to 981 s each on 16 vCPUs (AMD EPYC).", "r²SCAN relaxation in our DFT code (166 atoms): 11,218 s on 16 vCPUs (AMD EPYC).", "a step, with no result: 8,355 s on 60 vCPUs (Intel Xeon).", "r²SCAN relaxation in our DFT code, with no result: 2,718 s on 16 vCPUs (Intel Xeon)."]}